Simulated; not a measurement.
{"formula": "Y3ScIn", "space_group": "Cmcm", "property": "orbital make-up of the electronic states", "method": {"name": "r²SCAN, with Löwdin's projections of the states", "program": "our DFT code", "known_error": "In our tests on 61 crystals, our DFT code and VASP agreed within 0.05 eV on a centre and 1 point on a share nine times in ten, but another choice of orbitals often changes a share by 10 to 60% of itself, and typically moves a centre by 0.1 eV, or by 0.3 for an early metal's d and 0.7 for a metal's p."}, "notes": ["Our DFT code projects the states on free atoms' orbitals, made orthogonal by Löwdin's method, and our own script averages over energy, so counts and shares are approximate.", "A shell's centre is the mean energy of the middle 80% of its filled states, over all its element's atoms, and its marks are the means around their 10% and 90% points. Its count includes its share of the bonds, so a formally empty shell has one too.", "Energies are from the Fermi level, and states are counted down to −17 eV. A shell may have gaps between its marks, so its centre is a mean and needn't be a level. Weight in a distant band can pull a mark far out, and the centre too.", "Densities of states are of both spins, and are converged to about 5%, except beside narrow peaks and in dips. Those at the Fermi level are averaged over about 0.1 eV, so beside a steep edge they take in its tail.", "The rest of the states lies in shells that aren't named, such as most elements' outer s, or in no orbital, as between the atoms. Most metals' empty p shells aren't projected on, so their neighbours' counts and shares take in part of that weight.", "The d shells of Y and Sc are wide enough to take in part of the neighbours' states, so their weight in the filled states and at the Fermi level can be too high.", "These states are calculated without spin–orbit coupling, which would split In 5p.", "The remaining notes are on the crystal's structure and ground state.", "r²SCAN can give a metal moments that are too large, or that the real one lacks, and can choose the wrong order."], "structure": {"cell": {"a": 4.845, "b": 24.248, "c": 4.858}, "sites": [["Y", "4c", 0, 0.055, 0.25], ["Y", "4c", 0, 0.2502, 0.25], ["Y", "4c", 0, 0.4415, 0.25], ["Sc", "4c", 0, 0.8471, 0.25], ["In", "4c", 0, 0.6539, 0.25]], "relaxed_in": "r²SCAN", "starting_structure": "a calculated one from the Alexandria database"}, "values": {"filled_shells": {"Y 4d": {"electrons_per_atom": 2.1, "centre_eV": -1.11, "lower_mark_eV": -3.1, "upper_mark_eV": -0.2}, "Sc 3d": {"electrons_per_atom": 1.7, "centre_eV": -0.89, "lower_mark_eV": -2.7, "upper_mark_eV": -0.2}, "In 5s": {"electrons_per_atom": 1.2, "centre_eV": -5.69, "lower_mark_eV": -6.3, "upper_mark_eV": -3.8}, "In 5p": {"electrons_per_atom": 2.7, "centre_eV": -1.73, "lower_mark_eV": -3.2, "upper_mark_eV": -0.6}}, "states_at_the_fermi_level_per_eV_per_atom": 0.78, "mean_states_per_eV_per_atom_in_ranges_from_the_fermi_level": {"−1.5 to 0 eV": 1.05, "−0.3 to 0 eV": 0.87, "0 to 0.3 eV": 1.05, "0 to 1.5 eV": 1.18}, "shares_at_the_fermi_level_percent": {"Y 4d": 67, "Sc 3d": 17, "In 5p": 6, "the rest": 9}, "states_at_the_fermi_level_per_eV_per_atom_of_its_element": {"Y 4d": 0.88, "Sc 3d": 0.66, "In 5s": 0.016, "In 5p": 0.25}}, "ground_state": {"method": "r²SCAN", "program": "our DFT code", "energy_above_hull_meV_per_atom": 75, "magnetic_order": "antiferromagnetic"}, "notes_on_the_results": {"notes": ["Within 1.5 eV of the Fermi level the density of states, per eV and atom and averaged over about 0.1 eV, is highest (1.45) at the upper end of that range. Within 1.5 eV of the Fermi level it is lowest (0.77) at −0.05 eV."]}, "run_times": {"this_property": ["Our DFT code, r²SCAN single point with density of states (20 atoms, 168 k-points, 588-point k-mesh for the density of states, spin-polarised): 2.3 min on 16 vCPUs (AMD EPYC)."]}}